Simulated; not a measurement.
{"formula": "Sr4Zn3F14", "space_group": "P-62m", "property": "second-order optical susceptibility", "method": {"name": "r²SCAN perturbation theory to third order, for the electrons at low frequency with the ions held", "program": "The DFT code, with our own scripts for the figures over directions", "known_error": "In our tests on 17 crystals with gaps over 1.5 eV in r²SCAN, a main entry was typically 15% from the one measured with infrared light and at worst 3 times it, in NaNO₂, and small entries were far rougher."}, "notes": ["The response has local fields but no excitons, and keeps r²SCAN's own gap, which is about 5.7 eV on its k-mesh, though a mesh can miss the band edges.", "d is half of χ⁽²⁾, in Voigt's notation with x along a and z along c. Symmetry, and Kleinman's at low frequency, gives the entries that aren't listed, and all change sign in the inverted crystal.", "A powder's d is Kurtz and Perry's root mean square over orientations, which ignores phase matching. The largest d is a size, without its sign.", "Miller's ratio is the powder's d over the cube of the mean linear susceptibility.", "The remaining notes are on the crystal's structure and ground state.", "The gap of a halide in r²SCAN is typically 25 to 35% too narrow, by our tests."], "structure": {"cell": {"a": 6.763, "c": 7.115}, "sites": [["Sr", "2c", "1/3", "2/3", 0], ["Sr", "2e", 0, 0, 0.2382], ["Zn", "3g", 0.4582, 0, 0.5], ["F", "2d", "1/3", "2/3", 0.5], ["F", "3f", 0.7333, 0, 0], ["F", "3g", 0.7586, 0, 0.5], ["F", "6i", 0.3903, 0, 0.2325]], "relaxed_in": "r²SCAN", "starting_structure": "a measured one from the Crystallography Open Database"}, "values": {"powder_d_pm_per_V": 0.03, "largest_d_with_pump_and_harmonic_polarised_alike_pm_per_V": 0.05, "light_polarised_for_that_d": "along a", "d_pm_per_V": {"d11": -0.05}, "refractive_indices_for_light_polarised": {"across c": 1.528, "along c": 1.523}, "miller_ratio_pm_per_V": 0.014}, "ground_state": {"method": "r²SCAN", "program": "dft", "energy_above_hull_meV_per_atom": 6, "magnetic_order": "none"}, "notes_on_the_results": {"notes": ["The remaining notes are on the crystal's structure and ground state.", "The crystal's relaxation began in space group Cm with 21 atoms in the primitive cell, and ended within 0.03 Å of the higher symmetry of space group P-62m."]}, "run_times": {"this_property": ["r²SCAN DFPT Raman tensors and χ⁽²⁾ with their ground state (21 atoms, 3×3×3 k-mesh, further k-points of its own for the field's response): 88 s on 16 vCPUs (AMD EPYC)."]}}